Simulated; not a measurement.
{"series": "recombinative desorption, as the reaction changes (crystal: Si; face: (001)-2×1; cover of the other sites: H; site: neighbouring atoms of two dimers in one row; a guest atom: with one As atom as the first atom's partner in its dimer)", "what_changes": "the reaction", "about": "These values are gathered from the members' own records, and the series may have further members that aren't given here. A pair of members is compared in the methods that have both. The methods disagree on it if two put it in opposite orders, each by more than any stated margin, and it's otherwise too close to tell if one is within that margin. Signs are counted likewise. A percentage is null where the mean size is within the margin. Agreement between methods doesn't show that they're right.", "quantities": [{"quantity": "the reaction energy, in eV", "methods_and_checks": ["Plane-wave PAW DFT on slabs in the DFT code, with no zero-point terms. A learned potential proposed the structures, r²SCAN+rVV10 converged them, and any other method is a single point on those. This sort of step missed our check against measurements. Against 6 measured barriers to the desorption of H₂ from Si, Ge and diamond, and of HCl and HBr from Ge, with zero-point terms added and the lowest of our mechanisms for each, r²SCAN+rVV10 was off by 0.33 eV on average (15% of their mean size), and too high in 4. On the same structures the error was 0.34 eV (15%) in HSE06-D3(BJ), 0.43 eV (19%) in rev-vdW-DF2, 0.49 eV (21%) in RPBE. Of 8 differences over 0.3 eV between those cases, r²SCAN+rVV10 had the right sign in 8, and was off by 0.63 eV (39%) on average. Most of the references rest on desorption peaks with an assumed prefactor, and are uncertain by about 15%. The largest misses, on diamond, are each for one mechanism. RPBE has no dispersion term, so can put a state that dispersion binds, as it does a large adsorbed molecule, far too high. The methods' agreement is therefore also counted without it."], "members": [{"member": "Cl* + H* → HCl(g), at neighbouring atoms of two dimers in one row (Si–Cl and Si–H)", "r²SCAN+rVV10": 3.21, "HSE06-D3(BJ)": 3.2, "rev-vdW-DF2": 3.14, "RPBE": 2.78}, {"member": "H* + H* → H₂(g), at neighbouring atoms of two dimers in one row (Si–H and Si–H)", "r²SCAN+rVV10": 2.33, "HSE06-D3(BJ)": 2.35, "rev-vdW-DF2": 2.25, "RPBE": 2.1}], "agreement": {"margin": 0.03, "all methods but RPBE": {"on_each_member's_sign": {"agree": 2, "disagree": 0}, "on_each_pair's_order": {"agree": 1, "disagree": 0}}, "all methods": {"on_each_member's_sign": {"agree": 2, "disagree": 0}, "on_each_pair's_order": {"agree": 1, "disagree": 0}}, "HSE06-D3(BJ) against r²SCAN+rVV10": {"on_each_member's_sign": {"agree": 2, "disagree": 0}, "on_each_pair's_order": {"agree": 1, "disagree": 0}, "mean_difference": 0.005, "mean_absolute_difference_as_percent_of_the_mean_size": 0.5, "mean_absolute_difference_in_changes_between_members_as_percent_of_their_mean_size": 3.4}, "rev-vdW-DF2 against r²SCAN+rVV10": {"on_each_member's_sign": {"agree": 2, "disagree": 0}, "on_each_pair's_order": {"agree": 1, "disagree": 0}, "mean_difference": -0.075, "mean_absolute_difference_as_percent_of_the_mean_size": 2.7, "mean_absolute_difference_in_changes_between_members_as_percent_of_their_mean_size": 1.1}, "RPBE against r²SCAN+rVV10": {"on_each_member's_sign": {"agree": 2, "disagree": 0}, "on_each_pair's_order": {"agree": 1, "disagree": 0}, "mean_difference": -0.33, "mean_absolute_difference_as_percent_of_the_mean_size": 11.9, "mean_absolute_difference_in_changes_between_members_as_percent_of_their_mean_size": 22.7}}}]}